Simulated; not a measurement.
{"formula": "CaGeO3", "space_group": "Pnma", "property": "relaxed structure and ground state", "method": {"name": "AM05", "program": "VASP 6.6.1", "in_general": "The crystal is relaxed with density functional theory in VASP, a plane-wave PAW code, using AM05, a GGA functional, with spin. DFT starts from a learned potential's guess (PET-MAD or PET-OMat) where that lies near the starting structure, and from the starting structure too where the guess goes far. A few collinear magnetic orders are tried wherever a moment survives, and the relaxation keeps the starting symmetry unless such an order lowers it. All this is at 0 K, for perfectly ordered crystals, without zero-point energy, spin–orbit coupling, a Hubbard U or long-range dispersion forces. VASP gives the energies, forces and stresses, and our own optimiser moves the atoms and the cell, with the stress corrected for the finite cutoff."}, "values": {"volume_Å3_per_atom": 10.4, "density_g_per_cm3": 5.13, "band_gap_eV": 2.37, "least_direct_gap_eV": 2.48, "magnetic_order": "none"}, "structure": {"cell": {"a": 5.304, "b": 7.454, "c": 5.261}, "sites": [["Ca", "4c", 0.0403, 0.25, 0.4913], ["Ge", "4a", 0, 0, 0], ["O", "4c", 0.485, 0.25, 0.5732], ["O", "8d", 0.2123, 0.5382, 0.711]], "relaxed_in": "AM05", "starting_structure": "a calculated one from the Materials Project", "before_relaxation": {"space_group": "Pnma", "cell": {"a": 5.374, "b": 7.553, "c": 5.332}, "sites": [["Ca", "4c", 0.0399, 0.25, 0.4917], ["Ge", "4a", 0, 0, 0], ["O", "4c", 0.484, 0.25, 0.5737], ["O", "8d", 0.2121, 0.5384, 0.7104]]}}, "notes_on_the_results": {"notes": ["Relaxed CaGeO₃: space group Pnma, 20 atoms in the primitive cell, 10.40 Å³ per atom, 5.13 g/cm³", "Neighbours: Ca has 10 O (8 at 2.31 to 2.60 and 2 at 2.98 Å) [2 more O at 3.18 Å]. Ge has 6 O (2 at 1.90 and 4 at 1.91 Å) [GeO₆ octahedron]. O1 has 2 Ge at 1.90 Å (156° apart) and 4 Ca (1 at 2.31, 1 at 2.40 and 2 at 2.98 Å). O2 has 2 Ge at 1.91 Å (156° apart) and 3 Ca (1 at 2.33, 1 at 2.53 and 1 at 2.60 Å). The shortest Ca–Ge distance is 3.07 Å, Ca–Ca 3.67 Å and Ge–Ge 3.73 Å.", "Elemental O couldn't be calculated in AM05, so there is no formation energy.", "Magnetism: no moments survive from a start with parallel spins.", "Band gap (AM05): 2.37 eV, indirect, from the zone-boundary point k = (0.5, 0, 0.5) to Γ. The least direct gap is 2.48 eV, at Γ. Here k is in the reciprocal axes of the conventional cell."]}, "run_times": {"this_calculation": ["VASP, AM05 single point, 2 runs (20 atoms): 48 s (96 k-points) and 61 s (24 k-points, spin-polarised, light settings) on 32 vCPUs.", "The learned potential PET-OMat, finite-difference Hessian to precondition DFT's relaxation (20 atoms): 8 s on 4 vCPUs (Intel Xeon).", "VASP, AM05 relaxation (20 atoms, 24 k-points, 4 steps): 87 s on 32 vCPUs (Intel Xeon).", "VASP, AM05 single point with band energies (20 atoms, 54 k-points, bands at 96 k-points): 2.4 min on 32 vCPUs (AMD EPYC).", "Together these used 3.0 vCPU-hours."]}}